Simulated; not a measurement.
{"fragment": "CHCHCCH(O)CH2CH2CCH", "formula": "C8H8O", "face": "Rh(100)", "about": "Part of a network of reactions for the thermal atomic layer deposition of Rh on itself. The slab was cut from the crystal at rev-vdW-DF2's lattice (a = 3.811 Å), and is 7.6 Å thick, with its lowest 60% of atoms held. In rev-vdW-DF2 its surface energy is 14% above that of the lowest face that was tried, (111). In rev-vdW-DF2's tests of this slab with Cl, CO and an adatom, a finer k-mesh than the energies' moved an energy of adsorption by up to 0.01 eV (0.6%), a wider cell (where the site was the same) by 0.007 eV (0.4%), and more held layers by 0.02 eV (1.1%), where the percentages are of those energies' mean size.", "method": "Plane-wave PAW DFT. rev-vdW-DF2 made the structures and vibrations, from starts that learned potentials proposed, and r²SCAN+rVV10, optB88-vdW and RPBE are single points on those structures. optB88-vdW is close kin to rev-vdW-DF2, so their agreement shows little, and RPBE has no dispersion, so it binds large fragments too weakly. A star marks what is adsorbed. Each fragment is alone in its cell on a clean face, where a film that grows is crowded and rough. Energies are electronic, with no zero-point energy unless they say so. The slab is Rh80, with its lowest 48 atoms held, in a cell of 1.16 nm² by 25 Å, with a dipole correction. Its k-mesh is 2×2 shifted for structures and 3×3 for energies, which are extrapolated from a Gaussian smearing of 0.2 eV. Each energy had a search for lower electronic states. rev-vdW-DF2's also tested for a magnet, and the other methods have spin only where it found one. Free molecules and solids were relaxed in rev-vdW-DF2 too, in cells and meshes of their own, and each method has one cutoff for them and the slab. Atoms count as bonded within 1.22 times the sum of their covalent radii plus 0.1 Å, and hollows of different stacking aren't told apart. Wavenumbers are with the slab held still, so by the reduced mass the stretch of a bond to one of its atoms is too low, by up to about half where that atom is much the lighter.", "search": "The learned potential PET-MAD relaxed 112 starts, which were made by docking it at random sites. It then tried 96 changes to the lowest. Another learned potential relaxed 144 more starts. DFT relaxed 3 of the proposed structures.", "known_errors": ["Against 9 binding energies of H, O and small molecules on Ru, Rh and Ir, derived from measurements, the mean absolute error was 0.33 eV (29% of the mean size) in rev-vdW-DF2, 0.49 (43%) in r²SCAN+rVV10, 0.33 (29%) in optB88-vdW and 0.29 (25%) in RPBE. In rev-vdW-DF2, all of them were too strong. RPBE's error is mostly that of NH₃ and two alkanes, which it binds too weakly or not at all. In rev-vdW-DF2, 7 differences between them of over 0.2 eV (0.61 on average) were 25% off, and 100% had the right sign. So rev-vdW-DF2 missed our pass mark (0.2 eV and 25%, with differences under 50% off and 85% right in sign). Trends between faces are barely tested. No measured case had a halogen, a precursor or a large ligand, or was on Mo or a compound.", "A random 75 early fragments were searched again, about three times as hard and from another seed. In rev-vdW-DF2 that found a state over 0.1 eV lower (3% of a mean formation energy) in 6 of them, by at most 0.8 eV. The larger ones among them had had about 50 to 65 starts on PET-MAD, where later ones have 112."], "first_starts_that_became_something_else_on_PET-MAD": {"CHCHCC(O)CH2CH2CCH* + H*": 8, "cyclo[C(CHCH)CH(CH2CH2CCH)O]*": 7, "cyclo[C(CHCH)CH(O)CH2CH2CCH]*": 5, "CHCCH2CH2CH(O)CCCH* + H*": 5, "others": 21}, "formation_energy_eV": {"reaction": "8 CH4(g) + H2O(g) → CHCHCCH(O)CH2CH2CCH* + 13 H2(g)", "rev-vdW-DF2": 6.14, "r²SCAN+rVV10": 6.74, "optB88-vdW": 6.23, "RPBE": 9.72, "range": "3.58 eV, 50% of their mean size (0.60 eV without RPBE)", "signs": "agree"}, "in_rev-vdW-DF2": {"bonded": "C to 2 Rh (×4); O to 2 Rh; C to 1 Rh", "bonds_to_the_slab_Å": {"C1–Rh(s)": [2.03, 2.1], "C3–Rh(s)": [2.08, 2.1], "O12–Rh(s)": [2.08, 2.1], "C13–Rh(s)": [2.01, 2.05], "C14–Rh(s)": [2.39], "C16–Rh(s)": [2.04, 2.06]}, "own_bonds_Å": {"C1–C3": 1.43, "C3–C4": 1.52, "C4–C7": 1.53, "C7–C10": 1.56, "C10–O12": 1.44, "C10–C13": 1.51, "C13–C14": 1.43, "C14–C16": 1.45}, "bader_charge_e": -1.08, "bader_charges_e": {"C1": -0.23, "C3": -0.19, "C4": 0.05, "C7": 0.03, "C10": 0.48, "O12": -0.92, "C13": -0.2, "C14": -0.08, "C16": -0.21}, "work_function_eV": {"clean": 5.37, "with_it": 4.46}, "d_band_centre_of_the_bonded_atoms_when_clean_eV": -1.69, "largest_move_of_a_slab_atom_Å": 0.24, "wavenumbers_cm-1": "136 169 178 226 249 306 344 346 363 374 404 428 452 461 525 546 582 619 636 727 754 794 829 856 900 914 979 995 1032 1064 1073 1145 1159 1163 1183 1200 1242 1254 1302 1306 1357 1391 1402 2866 2871 2890 2912 2935 2954 2973 2978", "poses_and_their_eV_above_it_on_the_structures_mesh": [["C to 2 Rh (×4); O to 2 Rh; C to 1 Rh", 0.0], ["C to 2 Rh (×4); O to 2 Rh; C to 1 Rh", 0.09], ["C to 2 Rh (×4); O to 2 Rh; C to 1 Rh", 0.17]], "structure_Å": "C1 0.00 0.00 1.53; H2 0.12 -0.57 2.48; C3 -0.14 1.42 1.60; C4 -0.34 2.08 2.96; H5 -0.83 1.33 3.61; H6 0.66 2.26 3.40; C7 -1.12 3.39 2.98; H8 -1.16 3.78 4.01; H9 -0.57 4.14 2.38; C10 -2.57 3.34 2.39; H11 -3.32 3.38 3.21; O12 -2.77 4.54 1.61; C13 -2.78 2.11 1.55; C14 -3.36 0.91 2.05; H15 -4.02 0.99 2.93; C16 -2.96 -0.42 1.64; H17 -3.09 -1.21 2.40; Rh(s) -1.49 -0.72 0.24; Rh(s) 1.19 -0.72 0.05; Rh(s) -1.43 1.99 0.07; Rh(s) 1.19 2.00 0.09; Rh(s) -4.21 4.68 0.09; Rh(s) -1.43 4.71 0.03; Rh(s) -4.22 1.99 0.10; Rh(s) -4.18 -0.73 0.04"}, "run_times": ["a search for a fragment's poses with the learned potential PET-MAD (97 atoms): 1,028 s on 16 vCPUs (Intel Xeon).", "relaxations with a learned potential, and not DFT (97 atoms): 32 s on one shared H100.", "rev-vdW-DF2 relaxation of a slab, 4 runs (80 to 97 atoms): 67 to 280 s each on 16 vCPUs (Intel Xeon).", "rev-vdW-DF2 single point on a slab, with a search for lower electronic states, 3 runs (80 to 97 atoms): 36 to 509 s each on 16 vCPUs (AMD EPYC).", "r²SCAN+rVV10 single point on a slab, with a search for lower electronic states, 2 runs (80 to 97 atoms): 157 to 511 s each on 16 vCPUs (AMD EPYC, Intel Xeon).", "optB88-vdW single point on a slab, with a search for lower electronic states, 2 runs (80 to 97 atoms): 65 to 129 s each on 16 vCPUs (AMD EPYC, Intel Xeon).", "RPBE single point on a slab, with a search for lower electronic states, 2 runs (80 to 97 atoms): 106 to 153 s each on 16 vCPUs (Intel Xeon).", "rev-vdW-DF2 force constants of an adsorbate by finite differences in the DFT code, 3 runs (97 atoms): 967 to 2,775 s each on 16 vCPUs (AMD EPYC, Intel Xeon)."]}